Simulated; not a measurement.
{"formula": "BaCu2Ga5", "space_group": "Immm", "property": "plasma frequency and Fermi velocity", "method": {"name": "r²SCAN", "program": "The DFT code and BoltzTraP2 26.3.1", "known_error": "In our tests on 28 metals, its plasma frequencies missed the measured ones by 13% in the median and were mostly too high, most of all in the magnets Fe and FeSn, at 1.7 and 2.6 times the measured."}, "notes": ["BoltzTraP2 interpolated the bands from 1840 irreducible k-points. The sums over the Fermi surface are at 300 K, without spin–orbit coupling. The plasma frequency is Drude's, unscreened. All electrons are taken to have one mean free path λ, which isn't calculated. Correlations that make electrons heavier are left out."], "values": {"plasma_frequency_eV": 4.98, "rms_fermi_velocity_1e5_m_per_s": 7.25, "resistivity_times_mean_free_path_1e-16_ohm_m2": 15.4, "lowest_plasma_frequency_eV": 4.33, "highest_plasma_frequency_eV": 5.72, "resistivity_times_mean_free_path_along_best_axis_1e-16_ohm_m2": 12.4, "resistivity_times_mean_free_path_along_worst_axis_1e-16_ohm_m2": 19.2}, "structure": {"cell": {"a": 4.163, "b": 7.118, "c": 10.1}, "sites": [["Ba", "2a", 0, 0, 0], ["Cu", "4j", 0.5, 0, 0.2656], ["Ga", "2d", 0.5, 0, 0.5], ["Ga", "8l", 0, 0.1871, 0.3452]], "relaxed_in": "r²SCAN", "starting_structure": "a calculated one from the Alexandria database"}, "ground_state": {"method": "r²SCAN", "program": "dft", "energy_above_hull_meV_per_atom": 66, "magnetic_order": "none"}, "notes_on_the_results": {"notes": ["The plasma frequency is 5.72 eV along a, 4.78 along c and 4.33 along b, with a root mean square of 4.98. On their own k-mesh, these sums have 0.34 states per eV and atom at the Fermi level.", "The resistivity times λ is 12.4 × 10⁻¹⁶ Ω m² along a, 16.0 along c and 19.2 along b, with a harmonic mean of 15.4.", "The remaining notes are on the crystal's structure and ground state.", "The crystal's relaxation began in space group C2/m with 8 atoms in the primitive cell, and ended within 0.03 Å of the higher symmetry of space group Immm."]}, "run_times": {"this_property": ["r²SCAN single point with band energies (8 atoms, 288 k-points, bands at 98 k-points): 19 s on 4 vCPUs (AMD EPYC).", "r²SCAN single point with band energies, 6 runs (8 atoms, 288 k-points): from 13 s (bands at 320 k-points) to 34 s (bands at 1,840 k-points) on 16 vCPUs (AMD EPYC), summing to 1.8 min.", "BoltzTraP2, band interpolation and Boltzmann transport, 4 runs (8 atoms, 4 bands): from 7 s (244 irreducible k-points) to 20 s (1,840 irreducible k-points) on 4 vCPUs (AMD EPYC), summing to 42 s.", "Together these used 33 vCPU-minutes."]}}